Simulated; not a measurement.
{"formula": "CsU2(PO4)3", "space_group": "P2_1/c", "property": "magnetic ordering temperature, exchange couplings and magnons", "method": {"name": "r²SCAN+U (U = 1 eV on uranium) fit to collinear orders' energies, with a classical Monte Carlo", "program": "The DFT code and UppASD 6.0.2", "known_error": "Our tests had too few crystals with such spins to give its error."}, "notes": ["These values belong to the calculated collinear order, which may well not be the real one, and another order would have others.", "The couplings are from the energies of collinear orders, with the relaxed crystal held. 24 runs were made, in cells of up to 144 atoms. The k-meshes have 4 to 9 points.", "The Curie–Weiss temperature is much rougher than an ordering temperature, and can have the wrong sign where couplings compete.", "With the same couplings, quantum spins S would have mean-field and Curie–Weiss temperatures (S + 1)/S times as large as these classical ones.", "With a U the couplings and magnons may still be too strong. Classical spins order too low, which can hide that in the temperature.", "An element's sites are numbered as they come in the structure.", "The remaining notes are on the crystal's structure and ground state.", "The ground state's moments on uranium are the spins alone, without the orbital moments that spin–orbit coupling brings. The real moments on uranium, and their order, may be quite different, or they may vanish.", "In our tests on UO₂, CeO₂ and CeF₃, the gap in r²SCAN+U was about 1 to 3 eV too narrow (against the measured gaps in Chen and Kaltsoyannis, J. Phys. Chem. C 126, 11426, 2022; Lukens et al., Chemical Science, 2023; and Itoh et al., Journal of Luminescence, 2009).", "With spin–orbit coupling a gap in r²SCAN+U is usually too narrow, so it needn't be nearer the real one than the gap without.", "r²SCAN+U can choose the wrong magnetic order, or give one to a crystal that really has none."], "caution": "The crystal's structure or ground state is in some doubt; see the notes after the results.", "values": {"curie_temperature_K": null}, "structure": {"cell": {"a": 9.243, "b": 8.662, "c": 17.736, "beta": 120.59}, "sites": [["Cs", "4e", 0.1683, 0.0084, 0.4127], ["U", "4e", 0.1582, 0.0007, 0.9087], ["U", "4e", 0.4605, 0.5271, 0.2085], ["P", "4e", 0.1912, 0.2329, 0.7397], ["P", "4e", 0.2036, 0.7013, 0.6043], ["P", "4e", 0.5028, 0.7086, 0.4081], ["O", "4e", 0.0333, 0.1817, 0.1711], ["O", "4e", 0.0448, 0.6713, 0.6091], ["O", "4e", 0.147, 0.1347, 0.7972], ["O", "4e", 0.1963, 0.5987, 0.5319], ["O", "4e", 0.2181, 0.6281, 0.0853], ["O", "4e", 0.253, 0.1258, 0.6931], ["O", "4e", 0.3275, 0.148, 0.2955], ["O", "4e", 0.3362, 0.6765, 0.4046], ["O", "4e", 0.3514, 0.17, 0.9994], ["O", "4e", 0.3641, 0.6716, 0.6944], ["O", "4e", 0.4838, 0.1186, 0.6083], ["O", "4e", 0.4866, 0.1111, 0.1612]], "relaxed_in": "r²SCAN+U (U = 1 eV on uranium)", "starting_structure": "a measured one from the Crystallography Open Database"}, "ground_state": {"method": "r²SCAN+U", "program": "dft", "energy_above_hull_meV_per_atom": 0, "magnetic_order": "ferromagnetic", "kind_of_order_is_decided_in_this_method": false}, "notes_on_the_results": {"notes": ["Because of the f moments of U, none of the figures below is given as a value.", "They are fitted to E = −Σ J e·e over pairs of unit vectors, so a positive J favours parallel spins. There are 16 couplings, out to 8.7 Å, which take in those of longer bonds. Of the couplings, 3 are too small to tell from none, and taken as none. The fit has no separate term for one bond within that reach, at 8.66 Å, so its coupling is either missing or taken in by others. The fit misses the energies by 0.00 meV per spin, where those energies span 0.61 meV per spin. The spins are U1 2.0 and U2 2.0 μB, by the orders' net moments. Spin–orbit coupling is left out, and the functional describes the f moments of U badly, so what follows may be far from the truth.", "The chief couplings in meV, each with the first atom's number of such neighbours: U2–U2 +0.14 (2 at 4.51 Å); U1–U1 +0.05 (1 at 5.35 Å), −0.02 (1 at 5.44 Å), +0.06 (2 at 6.50 Å); U1–U2 +0.12 (1 at 5.53 Å), +0.16 (1 at 5.56 Å), +0.13 (1 at 5.85 Å), +0.06 (1 at 6.15 Å), +0.03 (1 at 6.40 Å), +0.04 (1 at 6.46 Å), −0.01 (1 at 6.46 Å), +0.01 (1 at 6.72 Å), −0.05 (1 at 6.77 Å).", "All of one atom's couplings add up to: U1 +0.64, U2 +0.77 meV.", "In the model this order is stable against every small turn, so no spiral, canting or other order lies lower.", "In a classical Monte Carlo (UppASD) it orders at 1.9 K, against 2.7 K in mean field. The Curie–Weiss temperature is +2.7 K for these classical spins.", "Magnons, by UppASD's linear spin-wave theory without anisotropy: their band is 1.3 meV wide, and the stiffness D of ħω = Dq² is 2.9 meV Å², the geometric mean of three principal values that run from 2.1 to 3.8. That is an exchange stiffness A of 0.02 pJ/m.", "The remaining notes are on the crystal's structure and ground state.", "The magnetic order is undecided, since the lowest states are too close to rank with confidence.", "The ground state's band edges weren't searched for again with spin–orbit coupling, so its gap with that may be too wide."]}, "run_times": {"this_property": ["r²SCAN+U single point, 24 runs (spin-polarised): from 76 s (72 atoms, 8 k-points) to 15 min (144 atoms, 9 k-points) on 16 vCPUs, summing to 2.8 h.", "UppASD, classical Heisenberg Monte Carlo temperature scan with the model's ground state and spin waves (8 spins and 48 couplings per cell, supercells of some thousands of spins): 14 s on 16 vCPUs (Intel Xeon).", "Together these used 44 vCPU-hours."]}}